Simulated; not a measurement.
{"formula": "ZrNi5Sb", "space_group": "P4/mmm", "property": "relaxed structure and formation energy", "method": {"name": "r²SCAN", "program": "dft", "known_error": "On alloys and other crystals with few anions or none in our tests, it missed measured formation enthalpies by 0.05 eV per atom and volumes by 1.5% on average. Its competing phases and elements may have used any of our builds. Put on one zero, their energies agreed within 0.13 meV per atom in nine of ten, but about one magnetic run in fifty ended in another state."}, "notes": ["The values with spin–orbit coupling rest on a further run, with no atom moved. All the others leave it out.", "The hull is built from a list of measured and predicted phases of these elements, in the same method. Most of those were relaxed by a learned potential and then loosely by DFT, which in a few left the potential's cell as it was.", "In our tests the cohesive energies of 22 transition metals missed by 0.4 eV per atom on average, and a compound carries its elements' errors in proportion.", "The states at the Fermi level are averaged over about 0.1 eV.", "A label such as Ni1 counts that element's sites, in the structure's order.", "The formation energy is relative to ω-Zr (lower in r²SCAN than its usual form), ferromagnetic fcc Ni and rhombohedral Sb.", "Our list of phases has no other structure of this formula, so none was compared."], "structure": {"cell": {"a": 3.71, "c": 7.204}, "sites": [["Zr", "1a", 0, 0, 0], ["Ni", "1c", 0.5, 0.5, 0], ["Ni", "4i", 0, 0.5, 0.2572], ["Sb", "1d", 0.5, 0.5, 0.5]], "relaxed_in": "r²SCAN", "before_relaxation": {"source": "a guess, made by putting other elements into a known structure and scaling its cell", "space_group": "P4/mmm", "cell": {"a": 3.854, "c": 6.681}, "sites": [["Zr", "1a", 0, 0, 0], ["Ni", "1c", 0.5, 0.5, 0], ["Ni", "4i", 0, 0.5, 0.2973], ["Sb", "1d", 0.5, 0.5, 0.5]]}}, "values": {"formation_energy_eV_per_atom": -0.207, "energy_above_hull_meV_per_atom": 145, "cohesive_energy_eV_per_atom": 4.71, "band_gap_eV": 0.0, "states_at_fermi_level_per_eV_per_atom": 0.48, "unenhanced_sommerfeld_coefficient_mJ_per_K2_per_mol_of_atoms": 1.14, "density_g_per_cm3": 8.48, "volume_Å3_per_atom": 14.16, "magnetic_order": "none", "formation_energy_with_spin_orbit_eV_per_atom": -0.206, "band_gap_with_spin_orbit_eV": 0.0, "states_at_fermi_level_with_spin_orbit_per_eV_per_atom": 0.49, "dimensions_of_bonding": 3, "is_polar": false, "nearest_neighbours_Å": {"Ni–Sb": 2.55, "Ni–Ni": 2.62, "Zr–Ni": 2.62}, "neighbours": {"Zr": "12 Ni at 2.62 Å [cuboctahedron]", "Ni1": "8 Ni at 2.62 Å and 4 Zr at 2.62 Å [cuboctahedron]", "Ni2": "2 Sb at 2.55 Å, 2 Zr at 2.62 Å and 6 Ni at 2.62 Å", "Sb": "8 Ni at 2.55 Å [distorted cube]"}, "shortest_distances_of_other_pairs_Å": {"Zr–Zr": 3.71, "Sb–Sb": 3.71}, "lowest_mixture_of_other_formulas": [{"formula": "Zr3Ni4Sb4", "space_group": "I-42m", "share_of_atoms": 0.393, "formation_energy_eV_per_atom": -0.731, "structure_is_from": "OQMD"}, {"formula": "Ni", "share_of_atoms": 0.393}, {"formula": "ZrNi5", "space_group": "F-43m", "share_of_atoms": 0.214, "formation_energy_eV_per_atom": -0.302, "structure_is_from": "the Materials Project"}], "energy_above_that_mixture_meV_per_atom": 145}, "notes_on_the_results": {"notes": ["DFT reaches this structure both by itself and after a learned potential has taken the relaxation's first steps. No distortion of lower symmetry was looked for, except any that an order of spins or orbitals brings, so the crystal may be unstable against one.", "No lower state came from starting with parallel spins."]}, "run_times": {"relaxation_and_ground_state": ["The learned potential PET-OMat, first guess at the structure, which DFT may not use (7 atoms): 12 s on 4 vCPUs (AMD EPYC).", "r²SCAN single point, 6 runs (7 atoms): from 7 s (384 k-points, light settings) to 15 s (384 k-points, spin-polarised, light settings) on 4 vCPUs (AMD EPYC), summing to 69 s.", "r²SCAN relaxation, 3 runs (7 atoms): from 8 s (150 k-points, 2 steps) to 14 s (384 k-points, 4 steps) on 4 vCPUs (AMD EPYC), summing to 35 s.", "r²SCAN relaxation (7 atoms, 968 k-points, 5 steps): 10 s on 16 vCPUs (AMD EPYC).", "r²SCAN single point with band energies (7 atoms, 432 k-points, bands at 205 k-points): 15 s on 4 vCPUs (AMD EPYC).", "r²SCAN single point with density of states (7 atoms, 216 k-points, 1,728-point k-mesh for the density of states): 16 s on 4 vCPUs (AMD EPYC).", "r²SCAN+SOC single point with density of states (7 atoms, 216 k-points, 1,728-point k-mesh for the density of states): 17 s on 16 vCPUs (AMD EPYC).", "Together these used 17 vCPU-minutes."]}}